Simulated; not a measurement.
{"formula": "ZnSe", "space_group": "F-43m", "property": "a dopant's or impurity's charge states, levels and formation energy", "of": {"defect": "Sb on Zn's site"}, "series": ["Guests on Zn's site in ZnSe (F-43m)", "Sb on Zn's site in different crystals"], "results": {"r²SCAN": {"method": {"name": "r²SCAN supercell at one k-point, searched from several starting structures in PBEsol, corrected for its size, and set against HSE06's band edges, with the energies of the states that are stable or nearly so from a larger supercell of 128 atoms", "program": "VASP 6.6.1 for the supercells and the alignment of the band edges, and our DFT code for the host's permittivities, gap in HSE06 and competing phases, with our own scripts for the search, the relaxations and the size correction", "known_error": "As it's run here, against 16 measured levels of s and p elements on a site (12 in Si or Ge), this method was 0.09 eV off on average, or 7% of the gap (34% at worst), where guessing mid-gap is 31% off. That passed our mark. It gave no value for 2 more. The tests of the method as it's run here weren't blind: the calculation, and our rules for which values count, were refined after results on those cases had been seen, though nothing was fitted to them. Formation energies were checked only for 8 interstitial 3d metals in Si, and were 0.43 eV (16%) from measured ones on average, and mostly too low.", "formation_energies": "They are VASP's, all raised by 0.02 eV, which is our DFT code's difference from it on single points at a charge of +1, each with its own elements. That is because VASP's PAW files here are lighter."}, "values": {"host_band_gap_in_HSE06_eV": 2.42, "stable_charges": [2, 1, 0, -1], "further_charges_may_be_stable": true, "transition_levels": [{"charges": "+2/+1", "above_valence_band_eV": 0.34, "below_conduction_band_eV": 2.08}, {"charges": "+1/0", "above_valence_band_eV": 1.82, "below_conduction_band_eV": 0.6}, {"charges": "0/-1", "above_valence_band_eV": 2.41, "below_conduction_band_eV": 0.01}], "formation_energy_with_fermi_level_at_valence_band_top_eV": {"+3": 0.24, "+2": 0.06, "+1": 0.4, "0": 2.22, "-1": 4.63, "-2": 7.36}, "formation_energy_with_fermi_level_in_mid_gap_eV": 1.61, "growth_for_these_energies": {"favours_the_defect": "most", "chemical_potentials_from_elements_at_0_K_eV": {"Sb": 0.0, "Zn": -1.23}, "in_equilibrium_with": ["elemental Sb", "solid Sb₂Se₃ from the Materials Project"]}, "unpaired_electrons": {"+2": 1, "+1": 0, "0": 1, "-1": 0}, "capture_of_a_carrier": {"charge_before": 0, "captures": "hole", "zero_phonon_line_eV": 1.82, "relaxation_energy_eV": 0.53, "mean_phonon_energy_meV": 14, "huang_rhys_factor": 37.2, "classical_barrier_to_nonradiative_capture_eV": 0.78, "emission_peak_if_radiative_eV": 1.29, "emission_width_at_300_K_eV": 0.4}}, "bader_charges": {"method": "Bader's partition of r²SCAN's density in our DFT code, on VASP's structures and spins, in units of e. They are usually much smaller than formal charges.", "by_the_cell's_charge": {"+2": {"guest": 1.07, "atom_that_it_replaces": 0.84, "nearest_neighbours": [{"element": "Se", "count": 4, "mean_charge": -0.67, "in_the_perfect_crystal": -0.84}]}, "+1": {"guest": 1.01, "atom_that_it_replaces": 0.84, "nearest_neighbours": [{"element": "Se", "count": 4, "mean_charge": -0.77, "in_the_perfect_crystal": -0.84}]}, "0": {"guest": 0.69, "atom_that_it_replaces": 0.84, "nearest_neighbours": [{"element": "Se", "count": 4, "mean_charge": -0.8, "in_the_perfect_crystal": -0.84}]}, "−1": {"guest": 0.43, "atom_that_it_replaces": 0.84, "nearest_neighbours": [{"element": "Zn", "count": 1, "mean_charge": 0.72, "in_the_perfect_crystal": 0.84}, {"element": "Se", "count": 3, "mean_charge": -0.82, "in_the_perfect_crystal": -0.84}]}}}, "second_code": {"method": "Our DFT code repeated the stable states in r²SCAN as single points on VASP's structures and spins, with its own PAW files and its own energies of the elements. It then searched each for a lower electronic state, with the spin free and the atoms held. The structures, the band edges, any change in a larger supercell and any hydrogen-like estimate are taken from the first calculation, so those aren't checked.", "levels_above_valence_band": {"(+2/+1)": {"VASP_eV": 0.34, "dft_eV": 0.35, "difference_as_percent_of_the_gap": 0.6}, "(+1/0)": {"VASP_eV": 1.82, "dft_eV": 1.82, "difference_as_percent_of_the_gap": 0.2}, "(0/−1)": {"VASP_eV": 2.41, "dft_eV": 2.41, "difference_as_percent_of_the_gap": -0.2}}, "formation_energy_from_the_elements_in_mid_gap": {"VASP_eV": 2.81, "dft_eV": 2.84, "difference_as_percent": 0.8}, "search_by_charge": {"+2": "It found no state more than 0.05 eV lower.", "+1": "It found no state more than 0.05 eV lower.", "0": "It found no state more than 0.05 eV lower.", "−1": "It found no state more than 0.05 eV lower."}}, "g0w0": {"method": "Our DFT code ran G₀W₀ from r²SCAN, without spin–orbit coupling, on the host's own cell, with a k-mesh of 4×4×4, and on the defect's closed shells, with the supercell's 54 sites and one k-point. A closed shell's quasiparticle gives the level with the atoms held, and our own code corrects that for the cell's size, taking its charge as a point. VASP's energy of the relaxation that follows is added where an electron leaves, and subtracted where one arrives. A level that takes several electrons at once is the mean of its steps. These levels weren't converged in the cell's size or checked against measurements, and a d or f level can depend strongly on the functional from which G₀W₀ starts.", "host's_gap_eV": 2.77, "levels": {"(+2/+1)": {"r²SCAN's_level_as_percent_of_HSE06's_gap": 14, "G₀W₀'s_level_above_its_valence_band_eV": 0.52, "as_percent_of_its_gap": 19, "steps": [{"from_charge": 1, "to_charge": 2, "G₀W₀'s_level_with_the_atoms_held_eV": 0.15, "r²SCAN's_relaxation_energy_eV": 0.34, "change_in_a_larger_supercell_eV": 0.03}]}, "(+1/0)": {"r²SCAN's_level_as_percent_of_HSE06's_gap": 75, "G₀W₀'s_level_above_its_valence_band_eV": 2.07, "as_percent_of_its_gap": 75, "steps": [{"from_charge": 1, "to_charge": 0, "G₀W₀'s_level_with_the_atoms_held_eV": 2.85, "r²SCAN's_relaxation_energy_eV": 0.76, "change_in_a_larger_supercell_eV": -0.01}]}, "(0/−1)": {"r²SCAN's_level_as_percent_of_HSE06's_gap": 100, "G₀W₀'s_level_above_its_valence_band_eV": 2.63, "as_percent_of_its_gap": 95, "steps": [{"from_charge": -1, "to_charge": 0, "G₀W₀'s_level_with_the_atoms_held_eV": 1.91, "r²SCAN's_relaxation_energy_eV": 0.73, "change_in_a_larger_supercell_eV": -0.02}]}}}}, "HSE06": {"method": {"name": "HSE06 supercell at one k-point, with the atoms relaxed from where r²SCAN left them after a search in PBEsol, and corrected for its size, with r²SCAN's changes of energy in a larger supercell of 128 atoms", "program": "Our DFT code, after the semilocal runs in VASP 6.6.1, with our own scripts for the search, the relaxations and the size correction", "known_error": "As it's run here, against 18 measured levels of s and p elements on a site (13 in Si or Ge), this method was 0.08 eV off on average, or 9% of the gap (36% at worst), and mostly too high, where guessing mid-gap is 32% off. That passed our mark. The tests of the method as it's run here weren't blind: the calculation, and our rules for which values count, were refined after results on those cases had been seen, though nothing was fitted to them."}, "values": {"host_band_gap_eV": 2.42, "stable_charges": [2, 1, 0], "transition_levels": [{"charges": "+2/+1", "above_valence_band_eV": 0.38, "below_conduction_band_eV": 2.04}, {"charges": "+1/0", "above_valence_band_eV": 1.85, "below_conduction_band_eV": 0.57}], "capture_of_a_carrier": {"charge_before": 0, "captures": "hole", "zero_phonon_line_eV": 1.85, "relaxation_energy_eV": 0.52, "mean_phonon_energy_meV": 15, "huang_rhys_factor": 34.0, "classical_barrier_to_nonradiative_capture_eV": 0.85, "emission_peak_if_radiative_eV": 1.33, "emission_width_at_300_K_eV": 0.39}, "further_charges_may_be_stable": true}}, "DD-RSH-CAM": {"method": {"name": "DD-RSH-CAM supercell at one k-point, with the atoms relaxed from where r²SCAN left them after a search in PBEsol, and corrected for its size, with r²SCAN's changes of energy in a larger supercell of 128 atoms", "program": "Our DFT code, after the semilocal runs in VASP 6.6.1, with our own scripts for the search, the relaxations and the size correction", "known_error": "As it's run here, against 16 measured levels of s and p elements on a site (13 in Si or Ge), this method was 0.10 eV off on average, or 10% of the gap (42% at worst), and mostly too high, where guessing mid-gap is 31% off. That passed our mark. It gave no value for 2 more. The tests of the method as it's run here weren't blind: the calculation, and our rules for which values count, were refined after results on those cases had been seen, though nothing was fitted to them."}, "values": {"host_band_gap_eV": 3.08, "stable_charges": [3, 2, 1, 0, -1], "further_charges_may_be_stable": true, "transition_levels": [{"charges": "+3/+2", "above_valence_band_eV": 0.29, "below_conduction_band_eV": 2.79}, {"charges": "+2/+1", "above_valence_band_eV": 0.68, "below_conduction_band_eV": 2.4}, {"charges": "+1/0", "above_valence_band_eV": 2.17, "below_conduction_band_eV": 0.91}, {"charges": "0/-1", "above_valence_band_eV": 2.76, "below_conduction_band_eV": 0.32}], "capture_of_a_carrier": {"charge_before": 0, "captures": "hole", "zero_phonon_line_eV": 2.17, "relaxation_energy_eV": 0.53, "mean_phonon_energy_meV": 16, "huang_rhys_factor": 32.1, "classical_barrier_to_nonradiative_capture_eV": 1.27, "emission_peak_if_radiative_eV": 1.64, "emission_width_at_300_K_eV": 0.4}}}}, "formation_energy_from_the_elements_in_mid_gap": {"about": "The guest comes from its element at 0 K, and any atom that it replaces returns to its own, so no compound limits their chemical potentials. The Fermi level is in the middle of HSE06's gap, and each method has its own lowest charge there. The elements have r²SCAN's structures and magnetic orders in each method, but for weak moments and moves worth under 0.05 eV, and any change that r²SCAN found in a larger supercell is added in each. Unless it's noted otherwise, the r²SCAN and rev-vdW-DF2 values are VASP's, shifted by our DFT code's difference from it on single points in r²SCAN. The HSE06 value comes from the same code and supercells as its levels, with no dispersion forces. The rev-vdW-DF2 value comes from single points in VASP on r²SCAN's structures and spins, at each charge within 0.5 eV of the lowest in r²SCAN. HSE06's and rev-vdW-DF2's formation energies haven't been checked against measurements.", "r²SCAN": {"program": "VASP, shifted towards our DFT code", "charge": 1, "energy_eV": 2.84}, "HSE06": {"program": "our DFT code", "charge": 1, "energy_eV": 3.0, "by_charge_with_fermi_level_at_valence_band_top_eV": {"+2": 1.41, "+1": 1.78, "0": 3.64}}, "rev-vdW-DF2": {"program": "VASP, shifted towards our DFT code", "charge": 1, "energy_eV": 2.48}, "agreement": {"on_the_sign": "they agree", "spread_eV": 0.52, "spread_as_percent_of_the_mean_size": 19}}, "explaining_quantities": {"about": "These are for the first supercell, and the charges that came out stable, except those whose energy is only an estimate. Each functional relaxes from the last one's structure, and stops once it's predicted to gain under 8 meV more (16 in r²SCAN, after its first step), so distances may be a few hundredths of an Å off its own minimum, or still the last one's. One k-point can split bonds that should be equal, by as much as 6% for a soft centre in a narrow gap, and so a splitting of that size doesn't show a real distortion. A guest's move off its site may be false too. Orbitals are Kohn–Sham ones at the supercell's one k-point, which misses the band edges, and count from that functional's own valence-band top with no correction for the cell's charge, so they aren't transition levels. The nearest atoms needn't all be bonded.", "host_band_edges_on_r²SCAN's_structure_with_the_mean_potentials_aligned": {"r²SCAN": {"valence_band_top_eV": 0.0, "conduction_band_bottom_eV": 1.86}, "HSE06": {"valence_band_top_eV": -0.34, "conduction_band_bottom_eV": 2.08}}, "host_static_permittivity_in_r²SCAN_principal_values": [9.5, 9.5, 9.5], "r²SCAN": {"moments_and_shares": "within VASP's atomic spheres", "nearest_atoms_of_the_replaced_atom_Å": {"Se": [2.45, 2.45, 2.46, 2.46]}, "by_charge": {"+2": {"no_atom_moved_in_this_functional": true, "nearest_atoms_Å": {"Se": [2.66, 2.66, 2.67, 2.67]}, "guest_off_its_site_Å": 0.0, "largest_move_of_a_host_atom_Å": 0.21, "the_cell's_moment_μB": 1, "moment_on_the_guest_μB": 0.09, "highest_filled_orbital": {"eV": 0.06, "percent_on_the_guest": 17}, "lowest_empty_orbital": {"eV": 0.53, "percent_on_the_guest": 18}}, "+1": {"no_atom_moved_in_this_functional": true, "nearest_atoms_Å": {"Se": [2.7, 2.7, 2.75, 2.75]}, "largest_move_of_a_host_atom_Å": 0.41, "the_cell's_moment_μB": 0, "highest_filled_orbital": {"eV": 0.32, "percent_on_the_guest": 17}, "lowest_empty_orbital": {"eV": 2.23, "percent_on_the_guest": 41}}, "0": {"nearest_atoms_Å": {"Se": [2.68, 2.71, 2.72, 3.19]}, "guest_off_its_site_Å": 0.9, "largest_move_of_a_host_atom_Å": 0.49, "the_cell's_moment_μB": 1, "moment_on_the_guest_μB": 0.3, "highest_filled_orbital": {"eV": 1.4, "percent_on_the_guest": 43}, "lowest_empty_orbital": {"eV": 2.31, "percent_on_the_guest": 45}}, "-1": {"nearest_atoms_Å": {"Zn": [2.67], "Se": [2.73, 2.75, 2.77, 3.3]}, "guest_off_its_site_Å": 1.05, "largest_move_of_a_host_atom_Å": 0.98, "the_cell's_moment_μB": 0, "highest_filled_orbital": {"eV": 1.42, "percent_on_the_guest": 35}, "lowest_empty_orbital": {"eV": 2.48, "percent_on_the_guest": 37}}}}, "HSE06": {"moments_and_shares": "Hirshfeld's and Voronoi's, in our DFT code", "nearest_atoms_of_the_replaced_atom_Å": {"Se": [2.45, 2.45, 2.46, 2.46]}, "by_charge": {"+2": {"nearest_atoms_Å": {"Se": [2.62, 2.63, 2.65, 2.65]}, "guest_off_its_site_Å": 0.02, "largest_move_of_a_host_atom_Å": 0.2, "the_cell's_moment_μB": 1, "moment_on_the_guest_μB": 0.11, "highest_filled_orbital": {"eV": 0.33, "percent_on_the_guest": 16}, "lowest_empty_orbital": {"eV": 1.21, "percent_on_the_guest": 16}}, "+1": {"nearest_atoms_Å": {"Se": [2.66, 2.67, 2.74, 2.74]}, "largest_move_of_a_host_atom_Å": 0.42, "the_cell's_moment_μB": 0, "highest_filled_orbital": {"eV": 0.47, "percent_on_the_guest": 15}, "lowest_empty_orbital": {"eV": 2.84, "percent_on_the_guest": 39}}, "0": {"nearest_atoms_Å": {"Se": [2.67, 2.7, 2.7, 3.11]}, "guest_off_its_site_Å": 0.9, "largest_move_of_a_host_atom_Å": 0.48, "the_cell's_moment_μB": 1, "moment_on_the_guest_μB": 0.53, "highest_filled_orbital": {"eV": 1.54, "percent_on_the_guest": 43}, "lowest_empty_orbital": {"eV": 2.82, "percent_on_the_guest": 43}}}}, "DD-RSH-CAM": {"moments_and_shares": "Hirshfeld's and Voronoi's, in our DFT code", "nearest_atoms_of_the_replaced_atom_Å": {"Se": [2.45, 2.45, 2.46, 2.46]}, "by_charge": {"+3": {"nearest_atoms_Å": {"Se": [2.52, 2.52, 2.52, 2.52]}, "guest_off_its_site_Å": 0.04, "largest_move_of_a_host_atom_Å": 0.18, "the_cell's_moment_μB": 0, "highest_filled_orbital": {"eV": -0.25, "percent_on_the_guest": 0}, "lowest_empty_orbital": {"eV": 1.71, "percent_on_the_guest": 18}}, "+2": {"nearest_atoms_Å": {"Se": [2.6, 2.6, 2.64, 2.64]}, "guest_off_its_site_Å": 0.03, "largest_move_of_a_host_atom_Å": 0.19, "the_cell's_moment_μB": 1, "moment_on_the_guest_μB": 0.12, "highest_filled_orbital": {"eV": 0.49, "percent_on_the_guest": 17}, "lowest_empty_orbital": {"eV": 1.75, "percent_on_the_guest": 17}}, "+1": {"nearest_atoms_Å": {"Se": [2.65, 2.66, 2.73, 2.73]}, "guest_off_its_site_Å": 0.33, "largest_move_of_a_host_atom_Å": 0.43, "the_cell's_moment_μB": 0, "highest_filled_orbital": {"eV": 0.61, "percent_on_the_guest": 16}, "lowest_empty_orbital": {"eV": 3.31, "percent_on_the_guest": 39}}, "0": {"nearest_atoms_Å": {"Se": [2.67, 2.71, 2.71, 3.12]}, "guest_off_its_site_Å": 0.94, "largest_move_of_a_host_atom_Å": 0.49, "the_cell's_moment_μB": 1, "moment_on_the_guest_μB": 0.53, "highest_filled_orbital": {"eV": 1.69, "percent_on_the_guest": 43}, "lowest_empty_orbital": {"eV": 3.31, "percent_on_the_guest": 44}}, "-1": {"nearest_atoms_Å": {"Se": [2.71, 2.74, 2.76, 3.25], "Zn": [2.71]}, "guest_off_its_site_Å": 1.05, "largest_move_of_a_host_atom_Å": 0.97, "the_cell's_moment_μB": 0, "highest_filled_orbital": {"eV": 1.75, "percent_on_the_guest": 39}, "lowest_empty_orbital": {"eV": 3.66, "percent_on_the_guest": 37}}}}}, "structure": {"host": {"relaxed_in": "r²SCAN", "relaxed_by": "our DFT code", "cell": {"a": 5.667}, "sites": [["Zn", "4a", 0, 0, 0], ["Se", "4c", 0.25, 0.25, 0.25]], "starting_structure": "a measured one from the Crystallography Open Database"}, "defect_in_r²SCAN": {"supercell_vectors_Å": [[-8.5, 0.0, 8.5], [0.0, 8.5, 8.5], [-8.5, 8.5, 0.0]], "the_16_nearest_atoms_from_the_guest_by_charge_Å": {"+2": [["Se", -1.53, 1.53, -1.53], ["Se", 1.53, 1.54, 1.53], ["Se", 1.54, -1.54, -1.55], ["Se", -1.55, -1.54, 1.54], ["Zn", 2.89, -0.08, 2.89], ["Zn", 2.89, -2.9, 0.07], ["Zn", 0.07, -2.9, 2.89], ["Zn", -0.07, -2.9, -2.9], ["Zn", -2.9, -2.9, -0.07], ["Zn", -2.9, -0.08, -2.9], ["Zn", 2.91, 2.91, -0.08], ["Zn", -0.08, 2.91, 2.91], ["Zn", -2.91, 0.07, 2.91], ["Zn", 0.08, 2.91, -2.91], ["Zn", -2.91, 2.91, 0.08], ["Zn", 2.91, 0.07, -2.91]], "+1": [["Se", -1.52, 1.64, -1.52], ["Se", 1.43, 1.79, 1.43], ["Se", 1.57, -1.36, -1.8], ["Se", -1.81, -1.36, 1.57], ["Zn", -0.12, -2.67, 2.8], ["Zn", 2.8, -2.67, -0.12], ["Zn", 2.77, 0.19, 2.77], ["Zn", -0.11, -2.68, -3.01], ["Zn", -3.01, -2.68, -0.11], ["Zn", -2.93, 0.15, -2.94], ["Zn", -0.16, 3.1, 2.79], ["Zn", 2.79, 3.1, -0.17], ["Zn", -3.05, 0.29, 2.84], ["Zn", 2.84, 0.29, -3.05], ["Zn", -2.94, 3.05, -0.02], ["Zn", -0.02, 3.05, -2.95]], "0": [["Se", 1.09, 2.19, 1.09], ["Se", 1.28, -0.98, -2.18], ["Se", -2.19, -0.98, 1.28], ["Se", -1.77, 1.97, -1.76], ["Zn", 2.48, -2.26, -0.47], ["Zn", -0.48, -2.25, 2.48], ["Zn", 2.44, 0.63, 2.44], ["Se", 0.95, -3.58, 0.95], ["Se", 3.81, -0.78, 0.96], ["Se", 0.95, -0.78, 3.81], ["Zn", -0.45, -2.23, -3.36], ["Zn", -3.37, -2.23, -0.44], ["Zn", 2.47, 0.74, -3.4], ["Zn", -3.41, 0.73, 2.47], ["Zn", 2.4, 3.51, -0.51], ["Zn", -0.52, 3.51, 2.41]], "-1": [["Zn", -2.13, -1.59, -0.28], ["Se", 2.02, -0.63, -1.74], ["Se", -1.6, -0.8, 2.08], ["Se", -0.99, 2.22, -1.32], ["Se", 1.83, 2.41, 1.3], ["Zn", 0.35, -1.88, 2.96], ["Zn", 0.45, -1.99, -3.0], ["Zn", 3.29, -1.89, -0.09], ["Se", -0.96, -3.37, -1.53], ["Zn", -2.44, 0.96, -2.86], ["Se", 1.75, -3.2, 1.36], ["Zn", -2.56, 1.14, 3.04], ["Se", -3.9, -0.44, -1.48], ["Zn", 3.19, 1.05, 2.72], ["Se", -1.01, -0.48, -4.28], ["Zn", -2.38, 3.73, 0.03]]}}}, "notes": {"on all the methods": ["Charges from +3 to −2 were calculated, in a supercell of 54 atoms whose images lie 12.0 Å apart. There, at one mean-value k-point, away from Γ, VASP relaxed 90 defect structures with PBEsol, and then, with r²SCAN, the best at each charge that the defect held. A relaxation stops, often at its first step in the second functional, once it is predicted to gain under 4 meV more in the first or 8 meV in the second (16 after its first step), and that gain is counted. One that runs out of steps may have up to 50 meV left. The size correction (after Kumagai and Oba) uses a static permittivity of 9.5. Of the structures in PBEsol, 48 began from random distortions, at charges of +3, +2, +1, 0, −1 and −2. Where PBEsol left other forms near the best there, the lowest few were relaxed in r²SCAN too. Last, ten in PBEsol began from the best structure of a nearby charge. That stage found no clearly lower state that is counted.", "Only the nearest neighbours are listed, so longer bonds may be left out.", "Every value leaves out spin–orbit coupling, which in r²SCAN narrows the host's gap by 0.12 eV (7%).", "The host was relaxed with its symmetry kept. On a coarser k-mesh that both codes took, VASP's gap with the supercell's PAW files differs from our DFT code's in HSE06 by −0.020 eV (−0.8%), and in DD-RSH-CAM by −0.033 eV (−1.1%).", "DD-RSH-CAM's share of exact exchange comes from the electronic permittivity in r²SCAN, and wasn't made self-consistent. Fitted to the screening in the random-phase approximation on r²SCAN's bands, its inverse range is 1.23 Å⁻¹.", "The search can still miss a lower structure. In 91 settled defects of a random sample, twelve further random starting structures at each charge that they held lowered the least energy at some Fermi level by over 0.1 eV in 11, in r²SCAN's first supercell. The median of those falls was 0.4 eV (17% of the gap), and the largest 1.9 eV. Counting unstable charges too, 27 of 424 states fell by over 0.1 eV. This record's values include no such further random structures.", "To scale any error here, 0.1 eV is 4.1% of this crystal's gap in HSE06. The tests and other runs of ours that the methods' notes cite mostly used earlier builds of the programs."], "on r²SCAN": ["Aligned by the mean electrostatic potential, HSE06's valence-band top lies 0.34 eV below r²SCAN's, and its conduction-band bottom 0.22 eV above r²SCAN's, whose gap is 1.86 eV with the supercell's settings. Unless it is said below, a deep level stays put while those edges move, so its depth changes by that edge's shift.", "With r²SCAN, VASP also relaxed the states that are stable or nearly so in a larger supercell, of 128 atoms whose images lie 16.0 Å apart, and corrected them likewise. That changed their energies by −0.01 eV at +3, −0.01 eV at +2, +0.02 eV at +1, 0.00 eV at 0 and −0.01 eV at −1. The results include those changes, while the structures and the relaxation that follows a capture are the first cell's. Any other charge takes the change of the nearest one that was repeated. Counting from the valence-band top, the first cell alone gave (+2/+1) at 0.31 eV; (+1/0) at 1.83 eV.", "At a charge of +2, with one unpaired electron and 87% of the atoms' spin on four Se and one Sb, it has 4 Se at 2.66 Å, where Zn had 4 Se at 2.45 Å. At a charge of +1, it has 4 Se at 2.70 to 2.75 Å, where Zn had 4 Se at 2.45 Å, and lies 0.3 Å off the site. At a charge of 0, with one unpaired electron and 56% of the atoms' spin on one Sb, it has 4 Se at 2.68 to 3.19 Å, where Zn had 4 Se at 2.45 Å, and lies 0.9 Å off the site. At a charge of −1, it has 1 Zn at 2.67 Å and 3 Se at 2.73 to 2.77 Å, where Zn had 4 Se at 2.45 Å (of which 1 Se is now 3.30 Å away), and lies 1.0 Å off the site, and one Se atom has moved 1.0 Å away from the defect's site.", "At a charge of 0 the defect can capture a hole from the valence-band top, which frees 1.82 eV. The atoms then move, by 7.6 amu^½ Å in mass-weighted distance, and give 0.53 eV to phonons, so the emission peaks at 1.29 eV. Of that relaxation, 0.08 eV is the correction for the cell's size, mostly for the ions' polarisation beyond it. The motion and its forces are only those within the cell. By the forces that set off that motion, the phonons' mean energy is 14 meV, and so the Huang–Rhys factor is 37. That makes the band 0.21 eV wide at half its height in the cold, and 0.40 eV at 300 K. The two states' parabolas cross 0.78 eV up, which is the classical barrier to capture without light. Any error in HSE06's gap passes into these energies. Stiff modes rule the phonons' mean energy, so the Huang–Rhys factor is a lower bound. In our tests of an earlier version of this method in GaN, emission peaks were 0.15 to 0.9 eV too low, or 4 to 26% of its gap.", "The search stops at a charge of −2, though the defect may have room for more electrons. So a level may be missing, and the formation energy too high where the Fermi level is high. Runs beyond it were made, but some didn't settle or moved atoms too far out for this cell.", "At a charge of +3 and −2, where it isn't stable, the last carriers may be the band's own, which only so small a cell holds near the defect. The size correction reaches 2.2 eV in the first supercell, so the energy at a charge of +3 is less sure. The level (+2/+1) lies inside r²SCAN's own valence band, and would leave the gap if it moved with that edge to HSE06's. The level (0/−1) lies inside r²SCAN's own conduction band, and would leave the gap if it moved with that edge to HSE06's. The level (0/−1) lies so near the conduction-band bottom that the charge −1 may not be stable. HSE06 often makes so wide a gap too narrow, by a few tenths of an eV or, in the widest, by over 2 eV, so levels may lie further from one edge or both than is given, and one just inside the true gap may be missed. The edges' error also passes into the formation energies of charged states, and of those with a shallow or localised carrier.", "The chemical potentials rest on energies at 0 K in r²SCAN, by our DFT code, of the elements, the host and any competing phases, each relaxed within its symmetry and searched for lower magnetic states in small cells. Those phases were picked from lists of known and predicted crystals by earlier calculations and learned potentials' estimates, so one may have been missed. Unmeasured cells that seem to be only the host with a little of the guest weren't counted."], "on HSE06": ["Our DFT code then relaxed the perfect cell and seven of the defect's structures in HSE06, on the same lattice. The perfect cell's atoms hardly moved. The valence-band top is the perfect cell's highest level, moved by HSE06's step from its k-point to the true top, and the gap of 2.4 eV is HSE06's by our DFT code.", "At each structure's end our DFT code searched for a lower electronic state, with the net spin free. The atoms were held in that search, so it can miss a state that is lower only once they have moved. For the states that count it found none more than 0.03 eV lower.", "With r²SCAN, VASP also relaxed the states that are stable or nearly so in a larger supercell, of 128 atoms whose images lie 16.0 Å apart, and corrected them likewise. That changed their energies by −0.01 eV at +3, −0.01 eV at +2, +0.02 eV at +1, 0.00 eV at 0 and −0.01 eV at −1. HSE06 wasn't run in that cell, and its energies at those charges are given the same changes. Any other charge takes the change of the nearest one that was repeated.", "As the Fermi level rises through the gap, the defect's charge goes from +2 to +1, then 0. (+2/+1) lies 0.38 eV above the valence-band top and 2.04 eV below the conduction-band bottom. (+1/0) lies 1.85 eV above the valence-band top and 0.57 eV below the conduction-band bottom. No negative state was found to be stable in the gap (though −1 misses by under 0.01 eV).", "Counting from the valence-band top, the study from r²SCAN's energies, in the same gap, has (+2/+1) at 0.34 eV; (+1/0) at 1.82 eV; (0/−1) at 2.41 eV.", "At a charge of +2, with one unpaired electron and 81% of the atoms' spin on four Se and one Sb, it has 4 Se at 2.64 Å, where Zn had 4 Se at 2.45 Å. At a charge of +1, it has 4 Se at 2.66 to 2.74 Å, where Zn had 4 Se at 2.45 Å, and lies 0.3 Å off the site. At a charge of 0, with one unpaired electron and 52% of the atoms' spin on one Sb, it has 4 Se at 2.67 to 3.11 Å, where Zn had 4 Se at 2.45 Å, and lies 0.9 Å off the site.", "At a charge of −1 it can rearrange, but the best such structure that was found misses being stable by 0.00 eV where it comes nearest: it has 1 Zn at 2.69 Å and 4 Se at 2.72 to 3.26 Å, where Zn had 4 Se at 2.45 Å, and lies 1.0 Å off the site, and one Se atom has moved 1.0 Å away from the defect's site.", "The defect's own relaxation in HSE06 gained 0.00 eV at +3, 0.02 eV at +2, 0.02 eV at +1, 0.01 eV at 0, 0.01 eV at −1 and 0.02 eV at −2.", "At a charge of 0 the defect can capture a hole from the valence-band top, which frees 1.85 eV. The atoms then move, by 7.4 amu^½ Å in mass-weighted distance, and give 0.52 eV to phonons, so the emission peaks at 1.33 eV. Of that relaxation, 0.09 eV is the correction for the cell's size, mostly for the ions' polarisation beyond it. The motion and its forces are only those within the cell. By the forces that set off that motion, the phonons' mean energy is 15 meV, and so the Huang–Rhys factor is 34. That makes the band 0.21 eV wide at half its height in the cold, and 0.39 eV at 300 K. The two states' parabolas cross 0.85 eV up, which is the classical barrier to capture without light. Any error in HSE06's gap passes into these energies. Stiff modes rule the phonons' mean energy, so the Huang–Rhys factor is a lower bound. This hybrid's light, as it's calculated here, wasn't checked against measurement.", "HSE06 often makes so wide a gap too narrow, by a few tenths of an eV or, in the widest, by over 2 eV, so levels may lie further from one edge or both than is given, and one just inside the true gap may be missed.", "The search was cut short on the side of more negative charges, so one that isn't counted may be stable near the conduction band."], "on DD-RSH-CAM": ["Our DFT code then relaxed the perfect cell and seven of the defect's structures in DD-RSH-CAM, on the same lattice. The perfect cell's atoms hardly moved. The valence-band top is the perfect cell's highest level, moved by DD-RSH-CAM's step from its k-point to the true top, and the gap of 3.1 eV is DD-RSH-CAM's by our DFT code. DD-RSH-CAM's share of exact exchange falls from 100% at short range to 16% at long range, which is the inverse of the crystal's electronic permittivity, and is half way between at 0.4 Å.", "At each structure's end our DFT code searched for a lower electronic state, with the net spin free. The atoms were held in that search, so it can miss a state that is lower only once they have moved. For the states that count it found none more than 0.03 eV lower.", "With r²SCAN, VASP also relaxed the states that are stable or nearly so in a larger supercell, of 128 atoms whose images lie 16.0 Å apart, and corrected them likewise. That changed their energies by −0.01 eV at +3, −0.01 eV at +2, +0.02 eV at +1, 0.00 eV at 0 and −0.01 eV at −1. DD-RSH-CAM wasn't run in that cell, and its energies at those charges are given the same changes. Any other charge takes the change of the nearest one that was repeated.", "As the Fermi level rises through the gap, the defect's charge goes from +3 to +2, then +1, then 0, then −1. (+3/+2) lies 0.29 eV above the valence-band top and 2.79 eV below the conduction-band bottom. (+2/+1) lies 0.68 eV above the valence-band top and 2.40 eV below the conduction-band bottom. (+1/0) lies 2.17 eV above the valence-band top and 0.91 eV below the conduction-band bottom. (0/−1) lies 2.76 eV above the valence-band top and 0.32 eV below the conduction-band bottom.", "Counting from the valence-band top, the study from r²SCAN's energies, in HSE06's gap of 2.4 eV, has (+2/+1) at 0.34 eV; (+1/0) at 1.82 eV; (0/−1) at 2.41 eV. That puts (+2/+1) 2.08 eV, (+1/0) 0.60 eV and (0/−1) 0.01 eV below HSE06's conduction-band bottom.", "At a charge of +3, it has 4 Se at 2.52 Å, where Zn had 4 Se at 2.45 Å. At a charge of +2, with one unpaired electron and 82% of the atoms' spin on four Se and one Sb, it has 4 Se at 2.60 to 2.64 Å, where Zn had 4 Se at 2.45 Å. At a charge of +1, it has 4 Se at 2.65 to 2.73 Å, where Zn had 4 Se at 2.45 Å, and lies 0.3 Å off the site. At a charge of 0, with one unpaired electron and 52% of the atoms' spin on one Sb, it has 4 Se at 2.67 to 3.12 Å, where Zn had 4 Se at 2.45 Å, and lies 0.9 Å off the site. At a charge of −1, it has 1 Zn at 2.71 Å and 4 Se at 2.71 to 3.25 Å, where Zn had 4 Se at 2.45 Å, and lies 1.0 Å off the site, and one Se atom has moved 1.0 Å away from the defect's site.", "The defect's own relaxation in DD-RSH-CAM gained 0.01 eV at +3, 0.04 eV at +2, 0.05 eV at +1, 0.02 eV at 0, 0.03 eV at −1 and 0.05 eV at −2.", "At a charge of 0 the defect can capture a hole from the valence-band top, which frees 2.17 eV. The atoms then move, by 7.4 amu^½ Å in mass-weighted distance, and give 0.53 eV to phonons, so the emission peaks at 1.64 eV. Of that relaxation, 0.09 eV is the correction for the cell's size, mostly for the ions' polarisation beyond it. The motion and its forces are only those within the cell. By the forces that set off that motion, the phonons' mean energy is 16 meV, and so the Huang–Rhys factor is 32. That makes the band 0.22 eV wide at half its height in the cold, and 0.40 eV at 300 K. The two states' parabolas cross 1.3 eV up, which is the classical barrier to capture without light. Any error in DD-RSH-CAM's gap passes into these energies. Stiff modes rule the phonons' mean energy, so the Huang–Rhys factor is a lower bound. This hybrid's light, as it's calculated here, wasn't checked against measurement.", "That near the valence-band top, and at so high a charge, (+3/+2) may not lie in the gap at all, given the error of the correction for the cell's size. The search stops at a charge of −2, though the defect may have room for more electrons. So a level may be missing where the Fermi level is high. Runs beyond it were made, but some didn't settle or moved atoms too far out for this cell."]}, "run_times": ["HSE06 single point, with a search for lower states, in our DFT code, 2 runs (54 atoms): 77 to 165 s each on 8 vCPUs (AMD EPYC).", "HSE06 relaxation, with a search for lower states, in our DFT code, 8 runs (54 atoms): 67 to 1,703 s each on 8 vCPUs (AMD EPYC, Intel Xeon).", "HSE06 band edges of the host in our DFT code (2 atoms): 4 s on 16 vCPUs (AMD EPYC).", "DD-RSH-CAM single point, with a search for lower states, in our DFT code, 2 runs (54 atoms): 207 to 236 s each on 8 vCPUs (AMD EPYC, Intel Xeon).", "DD-RSH-CAM relaxation, with a search for lower states, in our DFT code, 8 runs (54 atoms): 143 to 1,332 s each on 8 vCPUs (AMD EPYC, Intel Xeon).", "DD-RSH-CAM band edges of the host in our DFT code (2 atoms): 8 s on 16 vCPUs (AMD EPYC).", "HSE06 single point of a reference in our DFT code, 2 runs (2 atoms): 15 to 18 s each on 8 vCPUs (AMD EPYC).", "r²SCAN single point, with a search for lower states, in our DFT code, 5 runs (54 atoms): 35 to 139 s each on 8 vCPUs (AMD EPYC).", "r²SCAN single point of a reference in our DFT code, 2 runs (2 atoms): 4 to 7 s each on 8 vCPUs (AMD EPYC).", "G₀W₀ of the host in our DFT code (2 atoms): 6 s on 16 vCPUs (AMD EPYC).", "G₀W₀ of a doped supercell in our DFT code, 2 runs (54 atoms): 166 to 721 s each on 16 vCPUs (Intel Xeon)."]}